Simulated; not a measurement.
{"formula": "Hf5MnFe4", "space_group": "P4/mmm", "property": "orbital make-up of the electronic states", "method": {"name": "r²SCAN, with Löwdin's projections of the states", "program": "our DFT code", "known_error": "In our tests on 61 crystals, our DFT code and VASP agreed within 0.05 eV on a centre and 1 point on a share nine times in ten, but another choice of orbitals often changes a share by 10 to 60% of itself, and typically moves a centre by 0.1 eV, or by 0.3 for an early metal's d and 0.7 for a metal's p."}, "notes": ["Our DFT code projects the states on free atoms' orbitals, made orthogonal by Löwdin's method, and our own script averages over energy, so counts and shares are approximate.", "A shell's centre is the mean energy of the middle 80% of its filled states, over all its element's atoms, and its marks are the means around their 10% and 90% points. Its count includes its share of the bonds, so a formally empty shell has one too.", "Energies are from the Fermi level, and states are counted down to −12 eV, or −17 for Hf 5d. A shell may have gaps between its marks, so its centre is a mean and needn't be a level. Weight in a distant band can pull a mark far out, and the centre too.", "Densities of states are of both spins, and are converged to about 5%, except beside narrow peaks and in dips. Those at the Fermi level are averaged over about 0.1 eV, so beside a steep edge they take in its tail.", "The rest of the states lies in shells that aren't named, such as most elements' outer s, or in no orbital, as between the atoms. Most metals' empty p shells aren't projected on, so their neighbours' counts and shares take in part of that weight.", "These states are calculated without spin–orbit coupling, which would split Hf 5d.", "The remaining notes are on the crystal's structure and ground state.", "r²SCAN puts the magnetic metals Cr, Fe and Co too low in energy beside many of their compounds, so one that has been made can seem unstable, most of all where that element is among its competing phases.", "r²SCAN can give a metal moments that are too large, or that the real one lacks, and can choose the wrong order."], "values": {"filled_shells": {"Hf 5d": {"electrons_per_atom": 3.2, "centre_eV": -2.28, "lower_mark_eV": -4.1, "upper_mark_eV": -0.8}, "Mn 3d": {"electrons_per_atom": 5.7, "centre_eV": -2.29, "lower_mark_eV": -3.6, "upper_mark_eV": -0.6}, "Fe 3d": {"electrons_per_atom": 6.9, "centre_eV": -1.58, "lower_mark_eV": -3.1, "upper_mark_eV": -0.6}}, "states_at_the_fermi_level_per_eV_per_atom": 0.55, "mean_states_per_eV_per_atom_in_ranges_from_the_fermi_level": {"−1.5 to 0 eV": 1.5, "−0.3 to 0 eV": 0.52, "0 to 0.3 eV": 0.47, "0 to 1.5 eV": 0.72}, "shares_at_the_fermi_level_percent": {"Hf 5d": 39, "Fe 3d": 26, "Mn 3d": 19, "the rest": 16}, "states_at_the_fermi_level_per_eV_per_atom_of_its_element": {"Hf 5d": 0.43, "Mn 3d": 1.04, "Fe 3d": 0.35}}, "structure": {"cell": {"a": 3.163, "c": 15.789}, "sites": [["Hf", "1a", 0, 0, 0], ["Hf", "2g", 0, 0, 0.1962], ["Hf", "2g", 0, 0, 0.3921], ["Mn", "1d", 0.5, 0.5, 0.5], ["Fe", "2h", 0.5, 0.5, 0.0987], ["Fe", "2h", 0.5, 0.5, 0.2962]], "relaxed_in": "r²SCAN", "starting_structure": "a calculated one from the Alexandria database"}, "ground_state": {"method": "r²SCAN", "program": "our DFT code", "energy_above_hull_meV_per_atom": 77, "magnetic_order": "antiferromagnetic"}, "notes_on_the_results": {"notes": ["Within 1.5 eV of the Fermi level the density of states, per eV and atom and averaged over about 0.1 eV, is highest (2.65) at −1.25 eV. It stays above half of that from −2.03 to −0.68 eV, which reaches beyond those 1.5 eV. Within 1.5 eV of the Fermi level it is lowest (0.46) at +0.15 eV."]}, "run_times": {"this_property": ["Our DFT code, r²SCAN single point with density of states (20 atoms, 363 k-points, 1,323-point k-mesh for the density of states, spin-polarised): 2.5 min on 16 vCPUs (AMD EPYC)."]}}